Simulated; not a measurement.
{"formula": "KNaThBr6", "space_group": "P-31c", "property": "spin–orbit splittings at the band edges", "method": {"name": "r²SCAN with spin–orbit coupling", "program": "dft", "known_error": "In our tests on 11 semiconductors with no atom heavier than tellurium, r²SCAN's split-off energies were typically 5% under the measured ones (in Carrier and Wei, arXiv:cond-mat/0403409), while its gaps are usually too narrow, and its spin splittings have had only one test against measurement (Sakano et al., arXiv:1205.3005)."}, "notes": ["The bands, and so the gap, were made self-consistent with spin–orbit coupling, with no atom moved.", "The crystal has an inversion, which with time reversal keeps every level twofold, so no band's spins are split.", "The remaining notes are on the crystal's structure and ground state.", "The gap of a halide in r²SCAN+rVV10 is typically 25 to 35% too narrow, by our tests.", "With spin–orbit coupling a gap in r²SCAN+rVV10 is usually too narrow, so it needn't be nearer the real one than the gap without."], "structure": {"cell": {"a": 7.454, "c": 13.605}, "sites": [["K", "2b", 0, 0, 0], ["Na", "2c", "1/3", "2/3", 0.25], ["Th", "2d", "2/3", "1/3", 0.25], ["Br", "12i", 0.009, 0.3682, 0.6296]], "relaxed_in": "r²SCAN+rVV10", "starting_structure": "a calculated one from the Alexandria database"}, "values": {"r²SCAN_gap_without_the_coupling_eV": 4.54, "r²SCAN_gap_with_the_coupling_eV": 4.37, "valence_top_at": "Γ", "conduction_bottom_at": "Γ", "valence_spin_splitting_meV": 0, "valence_spin_splitting_coefficient_α_eV_Å": 0, "conduction_spin_splitting_meV": 0, "conduction_spin_splitting_coefficient_α_eV_Å": 0}, "ground_state": {"method": "r²SCAN+rVV10", "program": "dft", "energy_above_hull_meV_per_atom": 21, "magnetic_order": "none"}, "notes_on_the_results": {"notes": ["Without the coupling, neither edge is a threefold level that lies clear of the other bands, so no split-off energy is given."]}, "run_times": {"this_property": ["r²SCAN single point, 2 runs (18 atoms): 13 s (18 k-points) and 27 s (75 k-points) on 4 vCPUs (Intel Xeon).", "r²SCAN single point with band energies, 2 runs (18 atoms, 18 k-points): 12 s (bands at 28 k-points) and 17 s (bands at 30 k-points) on 16 vCPUs (Intel Xeon).", "r²SCAN+SOC single point with band energies (18 atoms, 18 k-points, with a search for the band edges over many further k-points): 22 s on 16 vCPUs (Intel Xeon).", "Together these used 16 vCPU-minutes."]}}